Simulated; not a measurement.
{"formula": "Cs2Rb2ZnP2", "space_group": "R-3m", "property": "orbital make-up of the electronic states", "method": {"name": "r²SCAN+rVV10, with Löwdin's projections of the states", "program": "our DFT code", "known_error": "In our tests on 61 crystals, our DFT code and VASP agreed within 0.05 eV on a centre and 1 point on a share nine times in ten, but another choice of orbitals often changes a share by 10 to 60% of itself, and typically moves a centre by 0.1 eV, or by 0.3 for an early metal's d and 0.7 for a metal's p."}, "notes": ["Our DFT code projects the states on free atoms' orbitals, made orthogonal by Löwdin's method, and our own script averages over energy, so counts and shares are approximate.", "A shell's centre is the mean energy of the middle 80% of its filled states, over all its element's atoms, and its marks are the means around their 10% and 90% points. Its count includes its share of the bonds, so a formally empty shell has one too.", "In our tests against measurement (in arXiv:1505.05245 and arXiv:2007.11150), r²SCAN put the d states of Zn and Cd 1.6 to 3.2 eV too high.", "Energies are from the valence-band top, and states are counted down to −17 eV. A shell may have gaps between its marks, so its centre is a mean and needn't be a level. Weight in a distant band can pull a mark far out, and the centre too.", "The shares of the highest filled and the lowest empty state are means over any states that are degenerate with them. Those within 0.3 eV can differ, since a flatter band nearby can outweigh that state.", "The empty d shell of Cs isn't projected on, so the other atoms' shares take in part of that weight.", "These states are calculated without spin–orbit coupling, which would split Cs 5p and Rb 4p."], "caution": "Some of these results are doubtful; see the notes after them.", "structure": {"cell": {"a": 5.901, "c": 27.734}, "sites": [["Cs", "6c", 0, 0, 0.2074], ["Rb", "6c", 0, 0, 0.3771], ["Zn", "3a", 0, 0, 0], ["P", "6c", 0, 0, 0.079]], "relaxed_in": "r²SCAN+rVV10", "starting_structure": "a calculated one, made by putting other elements into a structure from the Materials Project or the Crystallography Open Database and relaxing it with the learned potential PET-OMat"}, "values": {"filled_shells": {"Cs 5p": {"electrons_per_atom": 6.0, "centre_eV": -9.42, "lower_mark_eV": -9.9, "upper_mark_eV": -9.0}, "Rb 4p": {"electrons_per_atom": 6.0, "centre_eV": -12.09, "lower_mark_eV": -12.2, "upper_mark_eV": -12.0}, "Zn 3d": {"electrons_per_atom": 9.9, "centre_eV": -6.71, "lower_mark_eV": -7.0, "upper_mark_eV": -6.5}, "P 3p": {"electrons_per_atom": 4.7, "centre_eV": -0.92, "lower_mark_eV": -2.8, "upper_mark_eV": -0.2}}, "shares_within_0.3_eV_of_the_valence_band_top_percent": {"P 3p": 89, "Zn 3d": 1, "the rest": 9}, "shares_within_0.3_eV_of_the_conduction_band_bottom_percent": {"P 3p": 5, "Zn 3d": 1, "the rest": 94}, "shares_of_the_highest_filled_state_percent": {"P 3p": 93, "Zn 3d": 1, "the rest": 6}, "shares_of_the_lowest_empty_state_percent": {"P 3p": 1, "Zn 3d": 1, "the rest": 98}}, "ground_state": {"method": "r²SCAN+rVV10", "program": "our DFT code", "energy_above_hull_meV_per_atom": 2, "magnetic_order": "none"}, "notes_on_the_results": {"notes": ["The highest energy at which Cs 5p holds most of the states is −8.91 eV, and the next band begins 0.25 eV above that. The highest energy at which Rb 4p holds most of the states is −11.91 eV, and the next band begins 1.85 eV above that.", "The rest of the states lies in shells that aren't named, such as most elements' outer s, or in no orbital, as between the atoms. At the conduction-band bottom it is so large that the named shells are a poor description. Most metals' empty p shells aren't projected on, so their neighbours' counts and shares take in part of that weight.", "The remaining notes are on the crystal's structure and ground state.", "At its size, the gap in r²SCAN+rVV10 is typically 20 to 40% too narrow, by our tests, and can be under half the real one."]}, "run_times": {"this_property": ["Our DFT code, r²SCAN+rVV10 single point with density of states (7 atoms, 5×5×5 k-mesh, 11×11×11 k-mesh for the density of states): 29 s on 16 vCPUs (Intel Xeon)."]}}